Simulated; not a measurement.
{"formula": "SrMnN2", "space_group": "P2_1/c", "property": "Bader charges", "method": {"name": "r²SCAN, with Bader's analysis of the density", "program": "our DFT code", "known_error": "In our tests on over 100 crystals, our DFT code's and VASP's mean charges of an element differed by 0.01 e in the median, and by about 0.3 e at most, in perchlorates, where our DFT code's match a calculation with all the electrons."}, "notes": ["Sites are numbered by element in the order of the structure's list, and are given only where an element's atoms differ by 0.05 e or more.", "A Bader charge is not an oxidation state: in a salt it's usually smaller, and in an alloy it also counts how the atoms share the space.", "Our own script averages the atoms' charges, and gives any maximum of the density on a bond between two like atoms of a non-metal or metalloid to those atoms.", "The remaining notes are on the crystal's structure and ground state.", "r²SCAN can choose the wrong magnetic order, or give one to a crystal that really has none."], "caution": "The crystal's structure or ground state is in some doubt; see the notes after the results.", "structure": {"cell": {"a": 6.028, "b": 7.492, "c": 5.522, "beta": 112.24}, "sites": [["Sr", "4e", 0.1597, 0.081, 0.3262], ["Mn", "4e", 0.3835, 0.6407, 0.4317], ["N", "4e", 0.2875, 0.0915, 0.9218], ["N", "4e", 0.2475, 0.712, 0.0885]], "relaxed_in": "r²SCAN", "starting_structure": "a calculated one from the Materials Project"}, "values": {"mean_charges_e": {"Sr": 1.52, "Mn": 1.39, "N": -1.45}, "charges_of_unlike_sites_e": {"N1": -1.49, "N2": -1.42}, "mean_basin_volumes_Å3": {"Sr": 17.4, "Mn": 9.4, "N": 15.5}}, "ground_state": {"method": "r²SCAN", "program": "our DFT code", "energy_above_hull_meV_per_atom": 31, "magnetic_order": "antiferromagnetic"}, "notes_on_the_results": {"notes": ["The remaining notes are on the crystal's structure and ground state.", "Calculated moments can open a gap as narrow as this crystal's in one that is really a metal, as r²SCAN's do in TaSe₂, though a real gap may also be wider."]}, "run_times": {"this_property": ["Our DFT code, r²SCAN single point with Bader charges (16 atoms, 384 k-points, spin-polarised): 1.9 min on 16 vCPUs (AMD EPYC)."]}}